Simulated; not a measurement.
{"formula": "Cs4AgAuP2", "space_group": "C2/m", "property": "orbital make-up of the electronic states", "method": {"name": "r²SCAN+rVV10, with Löwdin's projections of the states", "program": "our DFT code", "known_error": "In our tests on 61 crystals, our DFT code and VASP agreed within 0.05 eV on a centre and 1 point on a share nine times in ten, but another choice of orbitals often changes a share by 10 to 60% of itself, and typically moves a centre by 0.1 eV, or by 0.3 for an early metal's d and 0.7 for a metal's p."}, "notes": ["Our DFT code projects the states on free atoms' orbitals, made orthogonal by Löwdin's method, and our own script averages over energy, so counts and shares are approximate.", "A shell's centre is the mean energy of the middle 80% of its filled states, over all its element's atoms, and its marks are the means around their 10% and 90% points. Its count includes its share of the bonds, so a formally empty shell has one too.", "Energies are from the valence-band top, and states are counted down to −12 eV, or −17 for Cs 5p and P 3p. A shell may have gaps between its marks, so its centre is a mean and needn't be a level. Weight in a distant band can pull a mark far out, and the centre too.", "The shares of the highest filled and the lowest empty state are means over any states that are degenerate with them. Those within 0.3 eV can differ, since a flatter band nearby can outweigh that state.", "The empty d shell of Cs isn't projected on, so the other atoms' shares take in part of that weight.", "These states are calculated without spin–orbit coupling, which would split Au 5d and Cs 5p."], "caution": "Some of these results are doubtful; see the notes after them.", "values": {"filled_shells": {"Cs 5p": {"electrons_per_atom": 5.9, "centre_eV": -9.98, "lower_mark_eV": -10.7, "upper_mark_eV": -9.3}, "Ag 4d": {"electrons_per_atom": 9.8, "centre_eV": -4.39, "lower_mark_eV": -5.1, "upper_mark_eV": -3.5}, "Au 5d": {"electrons_per_atom": 9.7, "centre_eV": -4.01, "lower_mark_eV": -5.0, "upper_mark_eV": -3.0}, "P 3p": {"electrons_per_atom": 4.5, "centre_eV": -1.54, "lower_mark_eV": -4.6, "upper_mark_eV": -0.3}}, "shares_within_0.3_eV_of_the_valence_band_top_percent": {"P 3p": 73, "Au 5d": 8, "Ag 4d": 3, "the rest": 16}, "shares_within_0.3_eV_of_the_conduction_band_bottom_percent": {"P 3p": 6, "the rest": 93}, "shares_of_the_highest_filled_state_percent": {"P 3p": 76, "Au 5d": 8, "Ag 4d": 4, "the rest": 13}, "shares_of_the_lowest_empty_state_percent": {"P 3p": 6, "the rest": 94}}, "structure": {"cell": {"a": 7.816, "b": 10.862, "c": 6.333, "beta": 90.23}, "sites": [["Cs", "8j", 0.146, 0.3287, 0.7488], ["Ag", "2a", 0, 0, 0], ["Au", "2c", 0, 0, 0.5], ["P", "4i", 0.2346, 0, 0.747]], "relaxed_in": "r²SCAN+rVV10", "starting_structure": "a calculated one from the Open Quantum Materials Database"}, "ground_state": {"method": "r²SCAN+rVV10", "program": "our DFT code", "energy_above_hull_meV_per_atom": 0, "magnetic_order": "none"}, "notes_on_the_results": {"notes": ["The highest energy at which Cs 5p holds most of the states is −9.23 eV, with no empty range between that and the next filled states.", "The rest of the states lies in shells that aren't named, such as most elements' outer s, or in no orbital, as between the atoms. At the conduction-band bottom it is so large that the named shells are a poor description. Most metals' empty p shells aren't projected on, so their neighbours' counts and shares take in part of that weight.", "The remaining notes are on the crystal's structure and ground state.", "At its size, the gap in r²SCAN+rVV10 is typically 20 to 40% too narrow, by our tests, and can be under half the real one."]}, "run_times": {"this_property": ["Our DFT code, r²SCAN+rVV10 single point with density of states (8 atoms, 4×4×4 k-mesh, 9×9×9 k-mesh for the density of states): 37 s on 16 vCPUs (Intel Xeon)."]}}